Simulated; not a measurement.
{"formula": "BiIn2RuO8", "space_group": "Cmmm", "property": "band gap and magnetic moments under pressure", "method": {"name": "r²SCAN, from cells of slightly less and more volume with the shape and atoms relaxed, at 0 K", "program": "dft", "known_error": "In our tests of r²SCAN on nine mostly stiff crystals without moments, the gap's dE/d ln V was on average 1.0 eV from the measured one and its dE/dP 7 meV per GPa, though a soft crystal's error per GPa can be many times that, and those tests say nothing of a magnet's slopes."}, "notes": ["The slopes leave out spin–orbit coupling, which can change them.", "The remaining notes are on the crystal's structure and ground state.", "The magnetic orders were compared without spin–orbit coupling, which is strong on Ru, and can change which is lowest.", "r²SCAN can choose the wrong magnetic order, or give one to a crystal that really has none."], "caution": "Some of these results are doubtful; see the notes after them.", "structure": {"cell": {"a": 6.729, "b": 6.881, "c": 6.532}, "sites": [["Bi", "2a", 0, 0, 0], ["In", "4l", 0, 0.5, 0.2555], ["Ru", "2d", 0, 0, 0.5], ["O", "4g", 0.3076, 0, 0], ["O", "4h", 0.2799, 0, 0.5], ["O", "8n", 0, 0.1855, 0.2711]], "relaxed_in": "r²SCAN", "starting_structure": "a calculated one from the Alexandria database"}, "values": {"gap_slope_with_pressure_meV_per_GPa": 0.7, "gap_slope_with_log_volume_eV": -0.12, "least_direct_gap_slope_with_log_volume_eV": -0.14, "log_moment_slope_with_log_volume": 1.07, "hydrostatic_bulk_modulus_GPa": 168}, "ground_state": {"method": "r²SCAN", "program": "dft", "energy_above_hull_meV_per_atom": 42, "band_gap_eV": 0.26, "band_gap_with_spin_orbit_eV": 0.27, "magnetic_order": "antiferromagnetic"}, "notes_on_the_results": {"notes": ["With 1% less and more volume (steps of 0.01 in ln V), and the shape and atoms relaxed, in the same magnetic order, the pressure changes by +1.73 and −1.63 GPa, which is a bulk modulus of 168 GPa. Each 1% of volume changes a by 0.34%, b by 0.49% and c by 0.16%.", "The r²SCAN gap changes by +1 meV when squeezed and by −1 meV when stretched, so dE/d ln V is −0.12 eV and dE/dP is 0.7 meV per GPa.", "The least direct gap changes by +1 meV when squeezed and by −2 meV when stretched, so its dE/d ln V is −0.14 eV and its dE/dP is 0.8 meV per GPa.", "The integral of the spin density's size, which is 0.10 μB per atom, changes by −1.03% when squeezed and by +1.11% when stretched, so d ln m/d ln V is 1.07.", "A slope of under 1 eV in the volume is within the method's error, so even its sign is unsure.", "The remaining notes are on the crystal's structure and ground state.", "Without a U, the gap in r²SCAN of a compound with moments on an open d shell can be several times too narrow."]}, "run_times": {"this_property": ["r²SCAN relaxation in a fixed cell, 7 runs (24 atoms, 120 k-points, spin-polarised): from 28 s (2 steps) to 51 s (5 steps) on 16 vCPUs (AMD EPYC), summing to 4.7 min.", "r²SCAN single point with band energies, 3 runs (24 atoms, 120 k-points, bands at 135 k-points, spin-polarised): 34 to 51 s each on 16 vCPUs (AMD EPYC), summing to 2.0 min.", "Together these used 1.8 vCPU-hours."]}}